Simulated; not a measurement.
{"formula": "Sc2SeS2", "space_group": "Immm", "property": "vacancy", "of": {"defect": "S vacancy", "charge": 0}, "method": {"name": "r²SCAN supercell, relaxed in a fixed cell", "program": "dft", "known_error": "In 25 pure metals the vacancy's energy was 0.3 eV from the measured one on average and up to 1.1 eV off, and five vacancies other than O's in compounds with a gap were 0.2 to 1.1 eV too low; no alloy or metallic compound was checked, and of magnetic compounds only two oxides, whose O vacancies were 0.3 and 0.9 eV too high."}, "notes": ["It is in a supercell of 60 atoms that repeats every 10.2 Å.", "In the compound the chemical potential of S is at most its element's, and wherever it is lower, the vacancy costs less by as much.", "This functional tends to spread electrons that may really be localised, with a distortion and a deep level, and no starting structure was made to localise a single one.", "Only the neutral defect was calculated, though in a crystal with a gap a charged one may cost less.", "The remaining notes are on the crystal's structure and ground state.", "The gap in r²SCAN is typically 20 to 30% too narrow, by our tests."], "values": {"formation_energy_with_its_atom_put_in_its_element_eV": 4.21, "the_same_with_no_atom_moved_eV": 4.42, "element_as": "orthorhombic S₈ (space group Fddd)", "change_of_net_moment_muB": null}, "structure": {"cell": {"a": 3.765, "b": 5.112, "c": 11.86}, "sites": [["Sc", "4i", 0, 0, 0.1631], ["Se", "2b", 0, 0.5, 0.5], ["S", "4j", 0.5, 0, 0.3098]], "relaxed_in": "r²SCAN", "starting_structure": "a calculated one, made by putting other elements into a structure from the Materials Project or the Crystallography Open Database and relaxing it with the learned potential PET-OMat"}, "ground_state": {"method": "r²SCAN", "program": "dft", "energy_above_hull_meV_per_atom": 13, "magnetic_order": "none"}, "notes_on_the_results": {"notes": ["Relaxing moves the nearest atoms: 4 Sc by 0.13 Å outwards on average.", "It has a moment of 0.69 μB. This cell's electrons don't divide between the spins in whole numbers, as a lone defect's would, so its moment is unsure. The crystal's gap in r²SCAN is 1.57 eV, and the vacancy leaves 1.0 electrons in it, about 1.2 eV above the valence band, and 1.0 electrons in the conduction band or near it. Electrons or holes crowd the band of so small a cell, and an estimate of that, 0.11 eV, has been taken off the energy. Even so, the vacancy's energy can lie 0.5 eV from a lone one's.", "A learned potential (PET-OMat) gave DFT its first guess, and found no other low minimum by pushing the atoms around this vacancy."]}, "run_times": {"this_property": ["The learned potential PET-OMat, relaxations of a supercell with a vacancy (59 atoms, 1 defect position): 23 s on 16 vCPUs (AMD EPYC).", "r²SCAN relaxation in a fixed cell, 3 runs (4 k-points, 5 steps): from 52 s (60 atoms) to 6.7 min (59 atoms, spin-polarised) on 4 vCPUs (Intel Xeon), summing to 10 min.", "r²SCAN single point, 6 runs: from 4 s (5 atoms, 48 k-points) to 1.7 min (59 atoms, 4 k-points, spin-polarised) on 4 vCPUs, summing to 5.5 min.", "r²SCAN single point (59 atoms, 3×3×3 k-mesh, spin-polarised): 6 s on one H100 GPU.", "Together these used 70 vCPU-minutes and 6 s of an H100.", "Its runs, timed or not, include those on the perfect crystal, but not any shared ones behind its element's energy."]}}